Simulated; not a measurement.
{"formula": "Tl4PbSe3", "space_group": "I4/mcm", "property": "Bader charges", "method": {"name": "r²SCAN+rVV10, with Bader's analysis of the density", "program": "our DFT code", "known_error": "In our tests on over 100 crystals, our DFT code's and VASP's mean charges of an element differed by 0.01 e in the median, and by about 0.3 e at most, in perchlorates, where our DFT code's match a calculation with all the electrons."}, "notes": ["Sites are numbered by element in the order of the structure's list, and are given only where an element's atoms differ by 0.05 e or more.", "A Bader charge is not an oxidation state: in a salt it's usually smaller, and in an alloy it also counts how the atoms share the space.", "Our own script averages the atoms' charges, and gives any maximum of the density on a bond between two like atoms of a non-metal or metalloid to those atoms.", "The values leave out spin–orbit coupling.", "The remaining notes are on the crystal's structure and ground state.", "A real form can lie above another if it is made at high pressure or temperature. DFT can also misrank two forms, as r²SCAN puts rutile above anatase, and hcp Co above bcc.", "Without spin–orbit coupling, the gap in r²SCAN+rVV10 of a compound of Pb, Bi or Po can be far wider than the real one, as it is in PbTe and Bi₂Te₃."], "values": {"mean_charges_e": {"Tl": 0.45, "Pb": 0.9, "Se": -0.9}, "charges_of_unlike_sites_e": {"Se1": -0.94, "Se2": -0.89}, "mean_basin_volumes_Å3": {"Tl": 27.1, "Pb": 25.2, "Se": 30.7}}, "structure": {"cell": {"a": 8.469, "c": 12.605}, "sites": [["Tl", "16l", 0.1483, 0.6483, 0.1572], ["Pb", "4c", 0, 0, 0], ["Se", "4a", 0, 0, 0.25], ["Se", "8h", 0.3349, 0.8349, 0]], "relaxed_in": "r²SCAN+rVV10", "starting_structure": "a calculated one from the Materials Project"}, "ground_state": {"method": "r²SCAN+rVV10", "program": "our DFT code", "energy_above_hull_meV_per_atom": 8, "magnetic_order": "none"}, "notes_on_the_results": {"notes": ["The remaining notes are on the crystal's structure and ground state.", "The crystal lies 8 meV per atom above another structure of this formula, one from the Materials Project in space group P4/ncc."]}, "run_times": {"this_property": ["Our DFT code, r²SCAN+rVV10 single point with Bader charges (16 atoms, 200 k-points): 14 s on 16 vCPUs (AMD EPYC)."]}}